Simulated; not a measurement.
{"formula": "PdAl2", "space_group": "Fm-3m", "property": "phonon spectrum", "method": {"name": "harmonic phonons by finite displacements in r²SCAN", "program": "The DFT code for the forces and phonopy 4.13 for the interpolation, with our own scripts for the force constants and sums", "known_error": "In our tests on crystals that r²SCAN makes metals without moments, the entropy at 298 K was typically 2% from the measured one and at worst 13% too low (13 crystals), the highest optical frequency at Γ, without any longitudinal shift, typically 4% and at worst 14% (14), and the zone's boundary wasn't tested."}, "notes": ["The force constants are from frozen waves at 8 distinct wavevectors, on a superlattice that is at least 16 Å across.", "The electrons are smeared by 0.15 eV, which weakens any anomaly that comes from the Fermi surface.", "The sums over the modes are given whether or not the crystal survives to each temperature, and leave out anharmonicity, thermal expansion and the electrons' part.", "The k-points can move a metal's low modes far: in our tests a denser mesh raised one by half in one metal, and made a large imaginary one real in another.", "An instability that the Fermi surface causes between the calculated wavevectors could be missed, as could a weak one to a uniform strain.", "The Debye temperature is that of a Debye spectrum with the same mean frequency, and can lie far from the usual one, which rests on the sound waves.", "The dispersion's lines are in the reciprocal axes of the conventional cell, and run from Γ up to the wave that doubles the primitive cell. A point with * is interpolated, which is least sure for the lowest branches, and can make a real mode imaginary."], "structure": {"cell": {"a": 5.902}, "sites": [["Pd", "4a", 0, 0, 0], ["Al", "8c", 0.25, 0.25, 0.25]], "relaxed_in": "r²SCAN", "starting_structure": "a calculated one from the Materials Project"}, "values": {"has_imaginary_modes": false, "highest_frequency_cm-1": 312, "optical_frequencies_at_gamma_cm-1": [241, 241, 241, 279, 279, 279], "frequencies_at_zone_boundary_cm-1": {"L": [87, 87, 160, 252, 252, 254, 254, 262, 262], "X": [126, 126, 166, 199, 218, 218, 296, 296, 307]}, "dispersion_cm-1": {"(ζ, 0, 0)": {"ζ = 0": [0, 0, 0, 241, 241, 241, 279, 279, 279], "ζ = 1/4*": [40, 40, 74, 238, 238, 247, 263, 284, 284], "ζ = 1/2": [79, 79, 126, 230, 230, 230, 263, 291, 291], "ζ = 3/4*": [111, 111, 155, 206, 222, 222, 291, 294, 294], "ζ = 1": [126, 126, 166, 199, 218, 218, 296, 296, 307]}, "(ζ, ζ, 0)": {"ζ = 0": [0, 0, 0, 241, 241, 241, 279, 279, 279], "ζ = 1/4*": [45, 54, 104, 234, 242, 248, 268, 270, 288], "ζ = 1/2": [79, 100, 140, 215, 247, 253, 262, 263, 299], "ζ = 3/4*": [114, 118, 142, 201, 227, 235, 284, 287, 308], "ζ = 1": [126, 126, 166, 199, 218, 218, 296, 296, 307]}, "(ζ, ζ, ζ)": {"ζ = 0": [0, 0, 0, 241, 241, 241, 279, 279, 279], "ζ = 1/8*": [32, 32, 68, 239, 242, 242, 278, 278, 278], "ζ = 1/4": [59, 59, 120, 238, 245, 245, 273, 273, 274], "ζ = 3/8*": [79, 79, 150, 244, 249, 249, 265, 266, 266], "ζ = 1/2": [87, 87, 160, 252, 252, 254, 254, 262, 262]}}, "density_of_states": {"bin_width_cm-1": 20, "percent_of_modes": [0, 0, 1, 4, 9, 6, 5, 7, 0, 1, 6, 15, 14, 13, 15, 3]}, "mean_frequency_cm-1": 207, "mean_frequency_by_element_cm-1": {"Pd": 135, "Al": 243}, "debye_temperature_of_the_mean_frequency_K": 397, "widest_gap_cm-1": 32, "branch_groups": [{"branches": 3, "range_cm-1": [0, 166], "kinetic_energy_percent": {"Pd": 83, "Al": 17}}, {"branches": 6, "range_cm-1": [198, 312], "kinetic_energy_percent": {"Al": 92}}], "zero_point_energy_meV_per_atom": 38.5, "vibrational_free_energy_meV_per_atom": {"50 K": 38, "100 K": 36, "200 K": 21, "298 K": -4, "600 K": -121, "1000 K": -336}, "vibrational_entropy_J_per_K_mol_atoms": {"50 K": 2.1, "100 K": 8.0, "200 K": 19.8, "298 K": 28.4, "600 K": 45.0, "1000 K": 57.6}, "isochoric_heat_capacity_J_per_K_mol_atoms": {"50 K": 4.7, "100 K": 12.8, "200 K": 20.5, "298 K": 22.8, "600 K": 24.4, "1000 K": 24.7}, "isochoric_specific_heat_at_298_K_J_per_g_K": 0.426, "mean_on_site_force_constant_N_per_m": {"Pd": 139, "Al": 98}, "rms_displacement_along_one_axis_at_298_K_Å": {"Pd": 0.084, "Al": 0.09}, "rms_displacement_along_one_axis_at_0_K_Å": {"Pd": 0.038, "Al": 0.054}}, "ground_state": {"method": "r²SCAN", "program": "dft", "energy_above_hull_meV_per_atom": 39, "magnetic_order": "none"}, "notes_on_the_results": {"notes": ["The zone's boundary is listed only where a wave doubles the cell. The softest mode there has 80% of its kinetic energy on Pd and 20% on Al, and moves the atoms mostly across the wavevector. Pd moves furthest."]}, "run_times": {"this_property": ["r²SCAN single point (3 atoms, 16×16×16 k-mesh): 8 s on 4 vCPUs (AMD EPYC).", "r²SCAN single point, 14 runs: from 15 s (3 atoms, 16×16×16 k-mesh) to 49 s (12 atoms, 1,024 k-points) on 16 vCPUs (AMD EPYC), summing to 8.0 min.", "phonopy, phonon spectrum and thermal properties from given force constants (3 atoms): 1 s on 4 vCPUs (Intel Xeon).", "phonopy, phonon density of states from given force constants (3 atoms): 2 s on 4 vCPUs (Intel Xeon).", "phonopy, phonon dispersion from given force constants (3 atoms): 1 s on 4 vCPUs (Intel Xeon).", "Together these used 2.1 vCPU-hours."]}}